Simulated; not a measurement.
{"subject": "Diffusion of one Ni adatom on Ta(110)", "series": ["Adatoms on Ta(110), in which the adatom changes", "Ni adatoms on metals' bcc (110) faces, in which the substrate's metal changes"], "substrate": "The cell has Ta₆₄ and one adatom, in 11.41 × 11.41 Å at 109°, and is 22.5 Å high. It was cut from the bcc crystal (a = 3.294 Å in r²SCAN+rVV10), with close-packed rows along x, and its lowest 32 atoms are held. The clean slab was relaxed in each semilocal method, also from one random shake, which found nothing lower by over 0.02 eV. No other reconstruction was tried, whatever the real face does.", "method": {"r²SCAN+rVV10": "Plane-wave PAW in the DFT code, with a cutoff of 510 eV (the middle of a smooth one), 3 × 3 k-points centred on Γ, Gaussian smearing of 0.15 eV extrapolated to zero, and a dipole correction. Sites and saddles were run without spin, unless a test of each found a lower magnetic state. Each site and saddle is converged to 0.03 eV/Å on DFT's own forces, and each saddle's DFT curvature along its path is negative or nearly zero, unless a doubt says otherwise. Forces had an SCF tolerance of 1e-6 eV an atom, which is looser than the default. Each energy had the default, and the program's search for lower electronic states.", "PBEsol": "Converged in the same way at its own lattice constant (-0.4%), with a cutoff of 420 eV. Its points began at r²SCAN+rVV10's, and it had no search of its own for other sites or paths.", "RPBE": "Converged in the same way at its own lattice constant (+1.4%), with a cutoff of 420 eV. Its points began at r²SCAN+rVV10's, and it had no search of its own for other sites or paths.", "search": "The learned potential PET-OMat-S v1.0.0, corrected to this case's 9 r²SCAN+rVV10 points, proposed the structures. From 6 unlike places it found 1 site and traced 2 paths between sites, and 1 exchange with one surface atom, of which DFT followed the lowest if it came within about 0.6 eV of the hops. Every energy here is DFT's, but which sites a saddle joins, and the stability of each point in other directions, rest on that corrected potential. An exchange that DFT didn't follow can still end far below the adatom's lowest site.", "left_out": "The energies have no zero-point or thermal part, and no spin–orbit coupling. The cell is neutral, and the surface has no defects but those named."}, "known_errors": ["Against 87 measured barriers on flat faces, mostly of metals, r²SCAN+rVV10's median error is 26% (0.08 eV), more often too high than too low, which misses our mark of 20%. Between cases that share an adatom or a substrate and differ by over 0.1 eV, it has the right order in 169 of 186 pairs, with a mean error of 47% of the mean difference. The measurements have errors too, and those of different laboratories sometimes differ severalfold. On the 67 that all three have, the median errors are 25% in r²SCAN+rVV10, 26% in PBEsol and 19% in RPBE.", "Against 26 measured adsorption energies of metal atoms, nearly all on metals, r²SCAN+rVV10's median error is 26% (0.53 eV; always guessing the measured median gives 15%), and it binds too strongly in 21. That misses our mark of 10%.", "A harder search from other starts, begun on another potential, was made for 24 random cases of this sort. It changed none of 31 barriers by over 0.03 eV, and 2 more had a value in only one of the searches. Rearranged structures are only met by chance, and it met one over 0.1 eV below the usual search's lowest in 1 of those cases. In one its lowest site was 1.6 eV (20%) higher.", "In 15 random cases on flat metals, two more layers with a finer k-mesh and more vacuum changed barriers by a mean of 0.01 eV (2% of their mean size) and at most 0.03 eV, and adsorption energies by a mean of 0.04 eV (1% or less of their mean size) and at most 0.14 eV. In 1 case the larger cell gave no barrier. In one more the two cells' lowest sites were unlike structures, 2.8 eV apart.", "In 11 random cases on flat metals, a wider cell changed barriers by a mean of 0.01 eV (3% of their mean size) and at most 0.07 eV, and adsorption energies by a mean of 0.04 eV (1% of their mean size) and at most 0.11 eV. In one more the two cells' lowest sites were unlike structures, 1.1 eV apart."], "meanings": "An adsorption energy is from the clean slab and the free atom, and is negative where the atom binds. A barrier for hopping is the highest saddle on the lowest route that was found from the adatom's lowest site to a copy of it, less that site's energy. A structure counts as rearranged, and not as a site, if an atom of the slab has left its place, or if the adatom lies over 2 Å below where it would touch the slab from above (by covalent radii).", "energies_eV": {"barrier for hopping, in the easiest direction": {"r²SCAN+rVV10": 0.494, "PBEsol": 0.507, "RPBE": 0.465}, "adsorption energy": {"r²SCAN+rVV10": -4.977, "PBEsol": -5.596, "RPBE": -4.561}}, "agreement_between_methods": ["The barrier for hopping spans 0.042 eV among these 3 methods, or 9% of their mean size.", "The adsorption energy spans 1.035 eV among these 3 methods, or 21% of their mean size.", "They agree on the sign of each energy that more than one of them gives."], "rates_per_second": {"about": "At 25, 100, 250 and 400 °C, for crossing one copy of that saddle from the site that its barrier counts from, by transition-state theory with no tunnelling or recrossing. Every method takes r²SCAN+rVV10's prefactors, which treat the adatom alone, on a held slab, as a quantum harmonic oscillator. The prefactors haven't been checked against measurements, and an error of 0.1 eV in a barrier changes a rate 49-fold at 25 °C and 5.6-fold at 400 °C.", "hopping, in the easiest direction": {"prefactor": "1.8e12, 1.8e12, 1.8e12, 1.8e12 (from vibrations of 1.7, 4.5 and 6.7 THz at the site, and 4.3 and 7.0 THz across the saddle)", "r²SCAN+rVV10": "7.9e3, 3.7e5, 3.1e7, 3.5e8", "PBEsol": "4.7e3, 2.5e5, 2.3e7, 2.8e8", "RPBE": "2.4e4, 9.2e5, 5.8e7, 5.8e8", "fastest_over_slowest": "5.1, 3.7, 2.5, 2.1"}}, "routes_in_r²SCAN+rVV10": {"barrier for hopping, in the easiest direction": "Routes of this height span the whole plane. On the corrected potential one of them has 1 move, of 2.9 Å, and advances by (-2.9, 0.0) Å."}, "sites_and_saddles_in_r²SCAN+rVV10": {"lowest site": {"place": "a long bridge (the lattice's own site)", "nearest_neighbours_A": "2 Ta at 2.43, 2 Ta at 2.81", "height_over_the_clean_slab's_outermost_atom_A": 1.72, "most_displaced_atom_of_the_slab": "Ta, by 0.09 Å", "adatom's_Bader_charge_e": -0.67, "adatom's_Hirshfeld_moment_muB": 0.0, "change_in_the_work_function_eV": -0.18, "atoms_around_the_adatom_A": "Ni 0.00 0.00 0.00; Ta -0.99 -1.39 -1.72; Ta 0.99 1.39 -1.72; Ta 1.85 -1.31 -1.66; Ta -1.85 1.31 -1.66; Ta 0.00 0.00 -3.96"}, "saddle of the hop": {"energy_over_the_lowest_site_eV": 0.494, "place": "a short bridge", "nearest_neighbours_A": "2 Ta at 2.37", "height_over_the_clean_slab's_outermost_atom_A": 1.8, "most_displaced_atom_of_the_slab": "Ta, by 0.13 Å", "adatom's_Bader_charge_e": -0.62, "adatom's_Hirshfeld_moment_muB": 0.0, "change_in_the_work_function_eV": -0.2, "adatom's_rough_share_of_the_motion_along_the_path": 0.92, "atoms_around_the_adatom_A": "Ni 0.00 0.00 0.00; Ta -0.50 1.41 -1.83; Ta 0.50 -1.42 -1.83; Ta 2.31 1.29 -1.70; Ta -2.31 -1.30 -1.70; Ta -3.36 1.36 -1.77; Ta 3.36 -1.36 -1.77"}}, "clean_surface": {"work_function_eV": {"r²SCAN+rVV10": 4.99, "PBEsol": 4.88, "RPBE": 4.65}, "top_layer's_d_band_centre_from_the_Fermi_level_eV": {"r²SCAN+rVV10": {"Ta": 1.23}}}, "free_atom": {"moment_muB": {"r²SCAN+rVV10": 2.0, "PBEsol": 2.0, "RPBE": 2.0}}, "run_times": ["r²SCAN+rVV10 relaxation of a bulk metal in the DFT code (1 atoms): 12 s on 8 vCPUs (AMD EPYC).", "r²SCAN+rVV10 relaxation of a clean slab (64 atoms): 846 s on 16 vCPUs (AMD EPYC).", "search for sites and paths on the learned potential PET-OMat-S v1.0.0 (65 atoms): 220 s on 8 vCPUs (AMD EPYC).", "r²SCAN+rVV10 single points that steer the search in the DFT code, 3 runs (65 atoms): 130 to 801 s each on 16 vCPUs (AMD EPYC, Intel Xeon).", "search for sites and paths on the learned potential PET-OMat-S v1.0.0, corrected to the DFT points so far, 3 runs (65 atoms): 93 to 163 s each on 8 vCPUs (AMD EPYC).", "r²SCAN+rVV10 points that settle a minimum, and its search for lower states, in the DFT code (65 atoms): 1,625 s on 16 vCPUs (AMD EPYC).", "r²SCAN+rVV10 points that settle a saddle, and its search for lower states, in the DFT code (65 atoms): 4,761 s on 16 vCPUs (AMD EPYC 9755).", "r²SCAN+rVV10 single point of a clean slab, with the search for lower states, in the DFT code (64 atoms): 969 s on 16 vCPUs (AMD EPYC).", "r²SCAN+rVV10 states of a free atom in the DFT code (1 atoms): 150 s on 8 vCPUs (AMD EPYC).", "r²SCAN+rVV10 single points for the adatom's vibrations in the DFT code, 2 runs (65 atoms): 907 to 1,893 s each on 16 vCPUs (Intel Xeon).", "PBEsol relaxation of a bulk metal in the DFT code (1 atoms): 8 s on 8 vCPUs (AMD EPYC).", "PBEsol relaxation of a clean slab, 2 runs (64 atoms): 30 to 420 s each on 16 vCPUs (AMD EPYC).", "PBEsol single point of a clean slab, with the search for lower states, in the DFT code (64 atoms): 391 s on 16 vCPUs (AMD EPYC).", "PBEsol states of a free atom in the DFT code (1 atoms): 58 s on 8 vCPUs (AMD EPYC).", "PBEsol points that settle a minimum, and its search for lower states, in the DFT code (65 atoms): 567 s on 16 vCPUs (AMD EPYC).", "PBEsol points that settle a saddle, and its search for lower states, in the DFT code (65 atoms): 825 s on 16 vCPUs (Intel Xeon 6975P-C).", "RPBE relaxation of a bulk metal in the DFT code (1 atoms): 9 s on 8 vCPUs (AMD EPYC).", "RPBE relaxation of a clean slab, 2 runs (64 atoms): 38 to 529 s each on 16 vCPUs (AMD EPYC).", "RPBE single point of a clean slab, with the search for lower states, in the DFT code (64 atoms): 413 s on 16 vCPUs (AMD EPYC).", "RPBE states of a free atom in the DFT code (1 atoms): 18 s on 8 vCPUs (AMD EPYC).", "RPBE points that settle a minimum, and its search for lower states, in the DFT code (65 atoms): 1,023 s on 16 vCPUs (Intel Xeon).", "RPBE points that settle a saddle, and its search for lower states, in the DFT code (65 atoms): 870 s on 16 vCPUs (Intel Xeon 6975P-C)."]}